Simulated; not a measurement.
{"formula": "Li2AgAlF6", "space_group": "R3", "property": "relaxed structure and formation energy", "method": {"name": "r²SCAN", "program": "dft", "known_error": "On oxides and halides in our tests, it missed measured formation enthalpies by 0.07 eV per atom and volumes by 1% on average. Its competing phases and elements may have used any of our builds. Put on one zero, their energies agreed within 0.13 meV per atom in nine of ten, but about one magnetic run in fifty ended in another state."}, "notes": ["A learned potential took the relaxation's first steps, and DFT finished it. No distortion of lower symmetry was looked for, except any that an order of spins or orbitals brings, so the crystal may be unstable against one.", "The hull is built from a list of measured and predicted phases of these elements, in the same method. Most of those were relaxed by a learned potential and then loosely by DFT, which in a few left the potential's cell as it was.", "In our tests the cohesive energies of 22 transition metals missed by 0.4 eV per atom on average, and a compound carries its elements' errors in proportion.", "A label such as Li1 counts that element's sites, in the structure's order.", "The formation energy is relative to bcc Li, fcc Ag, fcc Al and F₂ molecules.", "Our list of phases has no other structure of this formula, so none was compared.", "r²SCAN puts Cu's and Ag's filled d levels too high, so such a compound's gap is typically 1 to 2 eV too narrow, and can close."], "structure": {"cell": {"a": 5.186, "c": 14.181}, "sites": [["Li", "3a", 0, 0, 0], ["Li", "3a", 0, 0, 0.4854], ["Ag", "3a", 0, 0, 0.2135], ["Al", "3a", 0, 0, 0.6941], ["F", "9b", 0.032, 0.6056, 0.281], ["F", "9b", 0.0513, 0.3591, 0.4279]], "relaxed_in": "r²SCAN", "before_relaxation": {"source": "a calculated one from the Alexandria database", "space_group": "R3", "cell": {"a": 5.295, "c": 14.487}, "sites": [["Li", "3a", 0, 0, 0], ["Li", "3a", 0, 0, 0.4862], ["Ag", "3a", 0, 0, 0.2137], ["Al", "3a", 0, 0, 0.6968], ["F", "9b", 0.036, 0.6127, 0.2847], ["F", "9b", 0.0533, 0.3628, 0.4303]]}}, "values": {"formation_energy_eV_per_atom": -3.034, "energy_above_hull_meV_per_atom": 46, "cohesive_energy_eV_per_atom": 4.52, "band_gap_eV": 3.81, "gap_is_direct": false, "least_direct_gap_eV": 3.88, "density_g_per_cm3": 3.96, "volume_Å3_per_atom": 11.01, "magnetic_order": "none", "dimensions_of_bonding": 3, "is_polar": true, "nearest_neighbours_Å": {"Al–F": 1.8, "Li–F": 1.86, "Ag–F": 2.34}, "neighbours": {"Li1": "6 F (3 at 1.86 and 3 at 2.35 Å)", "Li2": "6 F (3 at 1.93 and 3 at 2.32 Å)", "Ag": "6 F (3 at 2.34 and 3 at 2.56 Å) [AgF₆ octahedron, angles 81 to 104°]", "Al": "6 F (3 at 1.80 and 3 at 1.82 Å) [AlF₆ octahedron, angles 86 to 95°]", "F1": "1 Al at 1.82 Å, 2 Li at 1.86 and 2.32 Å and 1 Ag at 2.34 Å", "F2": "1 Al at 1.80 Å, 2 Li at 1.93 and 2.35 Å and 1 Ag at 2.56 Å"}, "shortest_distances_of_other_pairs_Å": {"Li–Al": 2.96, "Li–Ag": 3.03, "Ag–Al": 3.65, "Li–Li": 3.69}, "lowest_mixture_of_other_formulas": [{"formula": "Li3AlF6", "space_group": "C2/c", "share_of_atoms": 0.5, "formation_energy_eV_per_atom": -3.476, "structure_is_from": "the Materials Project"}, {"formula": "LiAg2AlF6", "space_group": "C2/m", "share_of_atoms": 0.5, "formation_energy_eV_per_atom": -2.684, "structure_is_from": "Alexandria"}], "energy_above_that_mixture_meV_per_atom": 46}, "notes_on_the_results": {"notes": ["Through its 6 F, Li1 shares a face with 1 Ag, edges with 3 Al, and corners with 6 Li (Li–F–Li 119 to 141°) and 3 Ag. Through its 6 F, Li2 shares a face with 1 Al, edges with 3 Ag, and corners with 6 Li (Li–F–Li 119 to 141°) and 3 Al. Through its 6 F, Ag shares a face with 1 Li, edges with 3 Li, and corners with 3 Li and 6 Al. Through its 6 F, Al shares a face with 1 Li, edges with 3 Li, and corners with 3 Li and 6 Ag.", "No moments survive from a start with parallel spins.", "The band gap is indirect, from the zone-boundary point k = (0.5, 0, 0.5) to Γ. The least direct gap lies at Γ. Here k is in the reciprocal axes of the conventional cell."]}, "run_times": {"relaxation_and_ground_state": ["The learned potential PET-MAD, first guess at the structure, which DFT may not use (10 atoms): 18 s on 4 vCPUs (AMD EPYC).", "r²SCAN single point, 2 runs (10 atoms): 13 s (98 k-points, spin-polarised) and 16 s (7×7×7 k-mesh) on 4 vCPUs (Intel Xeon).", "r²SCAN relaxation (10 atoms, 98 k-points, 7 steps): 15 s on 4 vCPUs (Intel Xeon).", "r²SCAN single point with band energies, 2 runs (10 atoms, 98 k-points): 9 s (bands at 25 k-points) and 22 s (bands at 91 k-points) on 4 vCPUs (Intel Xeon).", "Together these used 6.2 vCPU-minutes."]}}